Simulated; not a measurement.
{"formula": "Sr2MgMoO6", "space_group": "P2_1/c", "property": "electric field gradients and quadrupole couplings", "method": {"name": "r²SCAN", "program": "dft", "known_error": "In our tests on 74 crystals, 83 quadrupole couplings of various elements lay typically 10% from the measured ones, and within 25% four times in five, though small ones can be far off."}, "notes": ["The gradients are for atoms at rest. Vzz is the tensor's principal value of largest size. A coupling is the size of eQVzz/h, for the isotope's tabulated quadrupole moment Q (Stone, IAEA, INDC(NDS)-0833, 2021). A site's number counts its element's sites in the structure's order.", "The remaining notes are on the crystal's structure and ground state.", "The gap in r²SCAN is typically 20 to 30% too narrow, by our tests."], "values": {"sites": {"Sr": {"Vzz_1e21_V_per_m2": -2.49, "asymmetry": 0.13, "isotope": "87Sr", "quadrupole_coupling_size_MHz": 18.4, "highest_NQR_line_MHz": 3.06}, "Mg": {"Vzz_1e21_V_per_m2": 0.093, "asymmetry": 0.59, "Vzz_axis": "at 44° to its shortest bond (to O)", "isotope": "25Mg", "quadrupole_coupling_size_MHz": 0.447, "highest_NQR_line_MHz": 0.127}, "Mo": {"Vzz_1e21_V_per_m2": 0.63, "asymmetry": 0.37, "isotope": "95Mo", "quadrupole_coupling_size_MHz": 0.333, "highest_NQR_line_MHz": 0.097}, "O1": {"Vzz_1e21_V_per_m2": -0.68, "asymmetry": 0.66, "isotope": "17O", "quadrupole_coupling_size_MHz": 0.424, "highest_NQR_line_MHz": 0.118}, "O2": {"Vzz_1e21_V_per_m2": 0.57, "asymmetry": 0.68, "isotope": "17O", "quadrupole_coupling_size_MHz": 0.354, "highest_NQR_line_MHz": 0.099}, "O3": {"Vzz_1e21_V_per_m2": 0.6, "asymmetry": 0.68, "isotope": "17O", "quadrupole_coupling_size_MHz": 0.371, "highest_NQR_line_MHz": 0.104}}}, "structure": {"cell": {"a": 5.603, "b": 5.577, "c": 9.662, "beta": 125.38}, "sites": [["Sr", "4e", 0.2519, 0.0085, 0.7498], ["Mg", "2a", 0, 0, 0], ["Mo", "2d", 0.5, 0, 0.5], ["O", "4e", 0.2129, 0.003, 0.2593], ["O", "4e", 0.2712, 0.7288, 0.0239], ["O", "4e", 0.2966, 0.2457, 0.0241]], "relaxed_in": "r²SCAN", "starting_structure": "a calculated one from the Alexandria database"}, "ground_state": {"method": "r²SCAN", "program": "dft", "energy_above_hull_meV_per_atom": 0, "magnetic_order": "none"}, "run_times": {"this_property": ["r²SCAN single point with electric field gradients (20 atoms, 150 k-points): 8 s on 16 vCPUs (AMD EPYC)."]}}